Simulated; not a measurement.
{"material": "Si₀.₄₀₆₂₅Ge₀.₅₉₃₇₅/Ge on Ge(110)", "family": "junctions of silicon, germanium and tin", "design": {"substrate": "Ge", "face": "110", "first": "Si0.40625Ge0.59375", "second": "Ge"}, "junction": "Si₀.₄₀₆₂₅Ge₀.₅₉₃₇₅/Ge on Ge(110)", "substrate": "Ge", "face": "110", "method": "VASP. Each layer is strained to the substrate's lattice and relaxed in r²SCAN+rVV10. Its band edges are HSE06's, plus the shift that spin–orbit coupling gives the valence edge in r²SCAN. A superlattice of the two, relaxed in r²SCAN, lines them up. An alloy's conduction edge is the centre of its lowest unfolded valley. Its valence edge comes from the centre of its cell's three top levels, split again by the standard three-band formula, with its parents' calculated splitting under this strain and the cell's own strength of spin–orbit coupling.", "check_against_measurements": {"summary": "Against 19 measured junctions on (001), the barrier for holes missed by 0.10 eV on average, which passed narrowly. Most were measured by only one laboratory each, 17 have pure silicon as one side, and only three differ in tin, by up to 10%. The four barriers for electrons all join silicon to alloys with at most 35% germanium, so those in germanium-rich or tin alloys are unchecked, as are junctions of germanium with its tin alloys, the (110) face and the gaps.", "properties": {"barrier for holes": {"bar": "met", "least_change_taken_as_resolved": "0.2 eV"}, "barrier for electrons": {"bar": "missed, with only four measured junctions against the six needed, though those were 0.05 eV off on average", "least_change_taken_as_resolved": "0.2 eV"}}}, "limits": "The atoms are at rest and the interfaces abrupt. Each layer is taken as coherent and uniform, whether or not it could be grown so. This method's gaps are mostly too small, by up to about 0.3 eV in cubic III–V compounds, 0.5 in cubic II–VI ones and 0.9 in ZnO, so it can close a narrow gap that is really open. Against the centre of the top levels in cells of 256 atoms, in r²SCAN without spin–orbit coupling, an alloy's valence edge was mostly within 0.04 eV, but up to 0.12 too low in alloys of very unlike anions, whose highest, partly localised level lay up to 0.18 above it. The small cell also mixes the valleys, so the conduction edge can lie 0.3 eV above the cell's lowest level, and is then uncertain by about 0.1.", "definition": "A barrier is the step in energy that a carrier meets in passing from the first layer into the second, as the mean of the superlattice's two interfaces. For electrons it is the second layer's conduction edge less the first's, and for holes the first layer's valence edge less the second's.", "barriers_eV": {"HSE06": {"electrons": 0.08, "holes": -0.195}, "HSE06 with spin–orbit coupling": {"electrons": 0.08, "holes": -0.262}}, "alignment_as_calculated": "of type II, with electrons in the first layer and holes in the second, whose edges lie 0.64 eV apart, though its smaller barrier is near enough to zero for the method's error to change the type", "first_layer": {"material": "Si0.40625Ge0.59375", "cell": "one special quasirandom structure of 32 atoms", "unstrained_a_by_Vegards_law_A": 5.561, "mean_strain_in_plane_percent": 1.6, "strain_along_growth_axis_percent": -0.84, "mean_tensile_stress_in_plane_GPa": 3.3, "mean_bond_lengths_A": {"Ge–Ge": 2.462, "Si–Ge": 2.415, "Si–Si": 2.388}, "band_gap_eV": {"HSE06": 0.928, "HSE06 with spin–orbit coupling": 0.899}, "HSE06_valleys_above_conduction_edge_eV": {"Δ": [0.0, 0.0, 0.03], "L": [0.05, 0.05, 0.32, 0.31], "X": [0.15, 0.13, 0.06], "Γ": [0.83]}, "splitting_of_top_two_valence_bands_from_its_parents_under_this_strain_eV": 0.157, "small_cells_own_highest_level_above_the_valence_edge_eV": 0.009, "structure_before_relaxing": {"cell_A": [[7.99, 0.0, 0.0], [0.0, 11.3, 0.0], [0.0, 0.0, 7.79]], "symbols": ["Si", "Si", "Ge", "Ge", "Si", "Ge", "Si", "Ge", "Ge", "Si", "Si", "Ge", "Ge", "Si", "Ge", "Si", "Ge", "Ge", "Ge", "Ge", "Si", "Ge", "Ge", "Si", "Ge", "Si", "Ge", "Ge", "Ge", "Ge", "Si", "Si"], "positions_A": [[0.0, 0.0, 0.974], [0.0, 1.412, 2.921], [1.998, 2.825, 2.921], [1.998, 4.238, 0.974], [0.0, 0.0, 4.869], [0.0, 1.412, 6.816], [1.998, 2.825, 6.816], [1.998, 4.238, 4.869], [0.0, 5.65, 0.974], [0.0, 7.062, 2.921], [1.998, 8.475, 2.921], [1.998, 9.888, 0.974], [0.0, 5.65, 4.869], [0.0, 7.062, 6.816], [1.998, 8.475, 6.816], [1.998, 9.888, 4.869], [3.995, 0.0, 0.974], [3.995, 1.412, 2.921], [5.993, 2.825, 2.921], [5.993, 4.238, 0.974], [3.995, 0.0, 4.869], [3.995, 1.412, 6.816], [5.993, 2.825, 6.816], [5.993, 4.238, 4.869], [3.995, 5.65, 0.974], [3.995, 7.062, 2.921], [5.993, 8.475, 2.921], [5.993, 9.888, 0.974], [3.995, 5.65, 4.869], [3.995, 7.062, 6.816], [5.993, 8.475, 6.816], [5.993, 9.888, 4.869]]}, "structure_after_relaxing": {"cell_A": [[7.99, 0.0, 0.0], [0.0, 11.3, 0.0], [0.0, 0.0, 7.798]], "symbols": ["Si", "Si", "Ge", "Ge", "Si", "Ge", "Si", "Ge", "Ge", "Si", "Si", "Ge", "Ge", "Si", "Ge", "Si", "Ge", "Ge", "Ge", "Ge", "Si", "Ge", "Ge", "Si", "Ge", "Si", "Ge", "Ge", "Ge", "Ge", "Si", "Si"], "positions_A": [[0.001, 0.006, 1.0], [-0.007, 1.364, 2.936], [1.963, 2.775, 2.933], [1.987, 4.23, 0.952], [0.004, -0.041, 4.849], [0.028, 1.388, 6.812], [1.992, 2.806, 6.815], [1.983, 4.235, 4.897], [0.004, 5.707, 0.971], [0.025, 7.098, 2.942], [1.993, 8.458, 2.961], [1.963, 9.883, 1.009], [-0.026, 5.669, 4.877], [-0.029, 7.105, 6.806], [1.963, 8.484, 6.789], [1.991, 9.904, 4.842], [3.996, -0.02, 0.97], [4.004, 1.386, 2.962], [6.029, 2.798, 2.959], [6.001, 4.256, 0.988], [3.992, -0.066, 4.878], [3.967, 1.411, 6.785], [5.998, 2.83, 6.791], [6.005, 4.255, 4.862], [3.989, 5.676, 1.002], [3.969, 7.1, 2.938], [5.996, 8.461, 2.954], [6.029, 9.891, 0.952], [4.018, 5.639, 4.846], [4.027, 7.11, 6.811], [6.028, 8.493, 6.793], [6.001, 9.909, 4.893]]}}, "second_layer": {"material": "Ge", "cell": "four atoms", "unstrained_a_by_Vegards_law_A": 5.65, "mean_strain_in_plane_percent": 0.0, "strain_along_growth_axis_percent": -0.0, "mean_tensile_stress_in_plane_GPa": -0.1, "mean_bond_lengths_A": {"Ge–Ge": 2.447}, "band_gap_eV": {"HSE06": 0.812, "HSE06 with spin–orbit coupling": 0.716}, "HSE06_valleys_above_conduction_edge_eV": {"L": [-0.0, -0.0, 0.0, 0.0], "Γ": [0.09], "Δ": [0.24, 0.24, 0.24], "X": [0.44, 0.44, 0.44]}, "r2SCAN_splitting_of_top_two_valence_bands_eV": 0.0, "structure_before_relaxing": {"cell_A": [[3.995, 0.0, 0.0], [0.0, 5.65, 0.0], [0.0, 0.0, 3.995]], "symbols": ["Ge", "Ge", "Ge", "Ge"], "positions_A": [[0.0, 0.0, 0.999], [0.0, 1.412, 2.996], [1.998, 2.825, 2.996], [1.998, 4.238, 0.999]]}, "structure_after_relaxing": {"cell_A": [[3.995, 0.0, 0.0], [0.0, 5.65, 0.0], [0.0, 0.0, 3.995]], "symbols": ["Ge", "Ge", "Ge", "Ge"], "positions_A": [[0.0, 0.0, 0.999], [0.0, 1.412, 2.996], [1.998, 2.825, 2.996], [1.998, 4.238, 0.999]]}}, "superlattice_before_relaxing": {"cell_A": [[7.99, 0.0, 0.0], [0.0, 11.3, 0.0], [0.0, 0.0, 31.578]], "symbols": ["Si", "Si", "Ge", "Ge", "Si", "Ge", "Si", "Ge", "Ge", "Si", "Si", "Ge", "Ge", "Si", "Ge", "Si", "Ge", "Ge", "Ge", "Ge", "Si", "Ge", "Ge", "Si", "Ge", "Si", "Ge", "Ge", "Ge", "Ge", "Si", "Si", "Si", "Si", "Ge", "Ge", "Si", "Ge", "Si", "Ge", "Ge", "Si", "Si", "Ge", "Ge", "Si", "Ge", "Si", "Ge", "Ge", "Ge", "Ge", "Si", "Ge", "Ge", "Si", "Ge", "Si", "Ge", "Ge", "Ge", "Ge", "Si", "Si", "Ge", "Ge", "Ge", "Ge", "Ge", "Ge", "Ge", "Ge", "Ge", "Ge", "Ge", "Ge", "Ge", "Ge", "Ge", "Ge", "Ge", "Ge", "Ge", "Ge", "Ge", "Ge", "Ge", "Ge", "Ge", "Ge", "Ge", "Ge", "Ge", "Ge", "Ge", "Ge", "Ge", "Ge", "Ge", "Ge", "Ge", "Ge", "Ge", "Ge", "Ge", "Ge", "Ge", "Ge", "Ge", "Ge", "Ge", "Ge", "Ge", "Ge", "Ge", "Ge", "Ge", "Ge", "Ge", "Ge", "Ge", "Ge", "Ge", "Ge", "Ge", "Ge", "Ge", "Ge"], "positions_A": [[0.001, 0.006, 1.0], [7.983, 1.364, 2.936], [1.963, 2.775, 2.933], [1.987, 4.23, 0.952], [0.004, 11.259, 4.849], [0.028, 1.388, 6.812], [1.992, 2.806, 6.815], [1.983, 4.235, 4.897], [0.004, 5.707, 0.971], [0.025, 7.098, 2.942], [1.993, 8.458, 2.961], [1.963, 9.883, 1.009], [7.965, 5.669, 4.877], [7.961, 7.105, 6.806], [1.963, 8.484, 6.789], [1.991, 9.904, 4.842], [3.996, 11.28, 0.97], [4.004, 1.386, 2.962], [6.029, 2.798, 2.959], [6.001, 4.256, 0.988], [3.992, 11.234, 4.878], [3.967, 1.411, 6.785], [5.998, 2.83, 6.791], [6.005, 4.255, 4.862], [3.989, 5.676, 1.002], [3.969, 7.1, 2.938], [5.996, 8.461, 2.954], [6.029, 9.891, 0.952], [4.018, 5.639, 4.846], [4.027, 7.11, 6.811], [6.028, 8.493, 6.793], [6.001, 9.909, 4.893], [0.001, 0.006, 8.798], [7.983, 1.364, 10.735], [1.963, 2.775, 10.732], [1.987, 4.23, 8.751], [0.004, 11.259, 12.647], [0.028, 1.388, 14.611], [1.992, 2.806, 14.613], [1.983, 4.235, 12.695], [0.004, 5.707, 8.77], [0.025, 7.098, 10.741], [1.993, 8.458, 10.76], [1.963, 9.883, 8.808], [7.965, 5.669, 12.675], [7.961, 7.105, 14.604], [1.963, 8.484, 14.587], [1.991, 9.904, 12.641], [3.996, 11.28, 8.769], [4.004, 1.386, 10.761], [6.029, 2.798, 10.757], [6.001, 4.256, 8.787], [3.992, 11.234, 12.677], [3.967, 1.411, 14.583], [5.998, 2.83, 14.59], [6.005, 4.255, 12.66], [3.989, 5.676, 8.8], [3.969, 7.1, 10.736], [5.996, 8.461, 10.753], [6.029, 9.891, 8.751], [4.018, 5.639, 12.645], [4.027, 7.11, 14.609], [6.028, 8.493, 14.591], [6.001, 9.909, 12.692], [7.99, 0.0, 16.596], [7.99, 1.412, 18.593], [1.998, 2.825, 18.593], [1.998, 4.238, 16.596], [7.99, 0.0, 20.591], [7.99, 1.412, 22.588], [1.998, 2.825, 22.588], [1.998, 4.238, 20.591], [7.99, 0.0, 24.586], [7.99, 1.412, 26.584], [1.998, 2.825, 26.584], [1.998, 4.238, 24.586], [7.99, 0.0, 28.581], [7.99, 1.412, 30.579], [1.998, 2.825, 30.579], [1.998, 4.238, 28.581], [7.99, 5.65, 16.596], [7.99, 7.062, 18.593], [1.998, 8.475, 18.593], [1.998, 9.888, 16.596], [7.99, 5.65, 20.591], [7.99, 7.062, 22.588], [1.998, 8.475, 22.588], [1.998, 9.888, 20.591], [7.99, 5.65, 24.586], [7.99, 7.062, 26.584], [1.998, 8.475, 26.584], [1.998, 9.888, 24.586], [7.99, 5.65, 28.581], [7.99, 7.062, 30.579], [1.998, 8.475, 30.579], [1.998, 9.888, 28.581], [3.995, 0.0, 16.596], [3.995, 1.412, 18.593], [5.993, 2.825, 18.593], [5.993, 4.238, 16.596], [3.995, 0.0, 20.591], [3.995, 1.412, 22.588], [5.993, 2.825, 22.588], [5.993, 4.238, 20.591], [3.995, 0.0, 24.586], [3.995, 1.412, 26.584], [5.993, 2.825, 26.584], [5.993, 4.238, 24.586], [3.995, 0.0, 28.581], [3.995, 1.412, 30.579], [5.993, 2.825, 30.579], [5.993, 4.238, 28.581], [3.995, 5.65, 16.596], [3.995, 7.062, 18.593], [5.993, 8.475, 18.593], [5.993, 9.888, 16.596], [3.995, 5.65, 20.591], [3.995, 7.062, 22.588], [5.993, 8.475, 22.588], [5.993, 9.888, 20.591], [3.995, 5.65, 24.586], [3.995, 7.062, 26.584], [5.993, 8.475, 26.584], [5.993, 9.888, 24.586], [3.995, 5.65, 28.581], [3.995, 7.062, 30.579], [5.993, 8.475, 30.579], [5.993, 9.888, 28.581]]}, "superlattice_after_relaxing": {"cell_A": [[7.99, 0.0, 0.0], [0.0, 11.3, 0.0], [0.0, 0.0, 31.578]], "symbols": ["Si", "Si", "Ge", "Ge", "Si", "Ge", "Si", "Ge", "Ge", "Si", "Si", "Ge", "Ge", "Si", "Ge", "Si", "Ge", "Ge", "Ge", "Ge", "Si", "Ge", "Ge", "Si", "Ge", "Si", "Ge", "Ge", "Ge", "Ge", "Si", "Si", "Si", "Si", "Ge", "Ge", "Si", "Ge", "Si", "Ge", "Ge", "Si", "Si", "Ge", "Ge", "Si", "Ge", "Si", "Ge", "Ge", "Ge", "Ge", "Si", "Ge", "Ge", "Si", "Ge", "Si", "Ge", "Ge", "Ge", "Ge", "Si", "Si", "Ge", "Ge", "Ge", "Ge", "Ge", "Ge", "Ge", "Ge", "Ge", "Ge", "Ge", "Ge", "Ge", "Ge", "Ge", "Ge", "Ge", "Ge", "Ge", "Ge", "Ge", "Ge", "Ge", "Ge", "Ge", "Ge", "Ge", "Ge", "Ge", "Ge", "Ge", "Ge", "Ge", "Ge", "Ge", "Ge", "Ge", "Ge", "Ge", "Ge", "Ge", "Ge", "Ge", "Ge", "Ge", "Ge", "Ge", "Ge", "Ge", "Ge", "Ge", "Ge", "Ge", "Ge", "Ge", "Ge", "Ge", "Ge", "Ge", "Ge", "Ge", "Ge", "Ge", "Ge"], "positions_A": [[0.003, 0.002, 1.015], [7.984, 1.357, 2.95], [1.964, 2.763, 2.953], [1.992, 4.24, 0.996], [0.004, 11.254, 4.859], [0.029, 1.387, 6.815], [1.992, 2.805, 6.824], [1.983, 4.235, 4.908], [0.006, 5.683, 1.016], [0.024, 7.104, 2.958], [1.993, 8.459, 2.97], [1.965, 9.882, 1.017], [7.964, 5.67, 4.887], [7.96, 7.103, 6.816], [1.963, 8.481, 6.794], [1.99, 9.902, 4.851], [3.993, 11.281, 0.978], [4.004, 1.381, 2.976], [6.029, 2.79, 2.968], [5.997, 4.254, 1.003], [3.992, 11.228, 4.889], [3.966, 1.409, 6.791], [5.998, 2.828, 6.795], [6.006, 4.253, 4.866], [3.989, 5.674, 1.018], [3.971, 7.107, 2.945], [5.996, 8.464, 2.973], [6.026, 9.905, 0.984], [4.019, 5.638, 4.849], [4.028, 7.107, 6.815], [6.028, 8.49, 6.804], [6.002, 9.908, 4.91], [0.001, 0.005, 8.798], [7.984, 1.358, 10.731], [1.961, 2.772, 10.743], [1.988, 4.226, 8.761], [0.005, 11.251, 12.636], [0.026, 1.406, 14.569], [1.997, 2.801, 14.616], [1.984, 4.238, 12.704], [0.004, 5.704, 8.778], [0.026, 7.096, 10.746], [1.992, 8.455, 10.761], [1.962, 9.881, 8.812], [7.964, 5.672, 12.682], [7.958, 7.106, 14.613], [1.968, 8.476, 14.586], [1.99, 9.898, 12.641], [3.995, 11.278, 8.776], [4.004, 1.383, 10.771], [6.031, 2.795, 10.763], [6.001, 4.252, 8.792], [3.991, 11.224, 12.683], [3.968, 1.404, 14.585], [5.992, 2.824, 14.58], [6.004, 4.259, 12.661], [3.989, 5.674, 8.805], [3.968, 7.102, 10.738], [5.997, 8.458, 10.761], [6.03, 9.889, 8.76], [4.018, 5.638, 12.641], [4.028, 7.105, 14.606], [6.022, 8.488, 14.598], [6.002, 9.905, 12.699], [7.988, 0.005, 16.583], [7.99, 1.418, 18.581], [1.996, 2.837, 18.572], [1.992, 4.227, 16.55], [7.99, 0.004, 20.58], [7.99, 1.412, 22.585], [1.997, 2.826, 22.578], [1.998, 4.238, 20.579], [7.99, 0.003, 24.588], [7.99, 1.416, 26.59], [1.998, 2.828, 26.574], [1.997, 4.24, 24.576], [7.989, 0.008, 28.595], [7.992, 1.392, 30.622], [1.991, 2.829, 30.576], [1.997, 4.235, 28.574], [7.989, 5.676, 16.549], [7.992, 7.056, 18.576], [1.997, 8.474, 18.586], [1.994, 9.887, 16.59], [7.991, 5.651, 20.579], [7.99, 7.065, 22.577], [1.997, 8.48, 22.582], [1.998, 9.89, 20.582], [7.99, 5.655, 24.577], [7.99, 7.064, 26.579], [1.998, 8.478, 26.584], [1.997, 9.888, 24.583], [7.99, 5.647, 28.574], [7.993, 7.061, 30.569], [1.991, 8.485, 30.579], [1.998, 9.895, 28.581], [3.998, -0.004, 16.588], [3.996, 1.417, 18.58], [5.994, 2.834, 18.583], [5.997, 4.24, 16.58], [3.995, 0.006, 20.579], [3.995, 1.413, 22.58], [5.993, 2.827, 22.583], [5.992, 4.239, 20.585], [3.995, 0.001, 24.578], [3.995, 1.415, 26.574], [5.992, 2.828, 26.578], [5.993, 4.241, 24.58], [3.996, 0.01, 28.575], [3.993, 1.417, 30.577], [5.999, 2.829, 30.588], [5.994, 4.232, 28.581], [3.995, 5.653, 16.58], [3.993, 7.056, 18.586], [5.993, 8.471, 18.574], [5.997, 9.872, 16.563], [3.995, 5.652, 20.588], [3.995, 7.066, 22.584], [5.993, 8.48, 22.575], [5.992, 9.888, 20.572], [3.995, 5.654, 24.582], [3.995, 7.062, 26.584], [5.992, 8.478, 26.577], [5.993, 9.889, 24.577], [3.996, 5.652, 28.586], [3.993, 7.07, 30.582], [6.0, 8.48, 30.571], [5.992, 9.892, 28.574]]}, "run_times": ["r²SCAN+rVV10 relaxation of a strained layer in VASP, 2 runs (4 to 32 atoms): 65 to 971 s each on 16 vCPUs (AMD EPYC, Intel Xeon).", "r²SCAN and HSE06 levels of a strained layer in VASP, 2 runs (4 to 32 atoms): 246 to 1,491 s each on 16 vCPUs (AMD EPYC, Intel Xeon).", "r²SCAN levels of a strained layer, without and with spin–orbit coupling, in VASP, 2 runs (4 to 32 atoms): 62 to 510 s each on 16 vCPUs (AMD EPYC, Intel Xeon).", "r²SCAN relaxation of the superlattice in VASP (128 atoms): 2,710 s on 60 vCPUs (Intel Xeon)."]}